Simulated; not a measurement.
{"formula": "CrSnF4", "space_group": "C2/c", "property": "orbital make-up of the electronic states", "method": {"name": "r²SCAN+U (U = 1 eV on Cr), with Löwdin's projections of the states", "program": "our DFT code", "known_error": "In our tests on eleven compounds of Cr to Ni, VASP's U, which acts on other orbitals than our DFT code's, gave the d states 1 to 9 points more of the valence edge, in one made the lowest empty state another band's, and moved the d states' centre up by up to 0.4 eV and the anion's p down by up to 0.6 in the five where those were compared, while another choice of orbitals often changes a share by 10 to 60% of itself."}, "notes": ["Our DFT code projects the states on free atoms' orbitals, made orthogonal by Löwdin's method, and our own script averages over energy, so counts and shares are approximate.", "A shell's centre is the mean energy of the middle 80% of its filled states, over all its element's atoms, and its marks are the means around their 10% and 90% points. Its count includes its share of the bonds, so a formally empty shell has one too.", "What a shell has below the lowest energy that is counted, as in the 2s bands of N, O and F, is left out, so its count can be short.", "Energies are from the valence-band top, and states are counted down to −12 eV, or −17 for Sn 5s. A shell may have gaps between its marks, so its centre is a mean and needn't be a level. Weight in a distant band can pull a mark far out, and the centre too.", "The U lowers the filled states of the shell that it acts on and raises the empty ones, so these figures depend on its size.", "The shares of the highest filled and the lowest empty state are means over any states that are degenerate with them. Those within 0.3 eV can differ, since a flatter band nearby can outweigh that state.", "The rest of the states lies in shells that aren't named, such as most elements' outer s, or in no orbital, as between the atoms. Most metals' empty p shells aren't projected on, so their neighbours' counts and shares take in part of that weight.", "These states are calculated without spin–orbit coupling, which would split Sn 5p.", "The remaining notes are on the crystal's structure and ground state.", "In our tests on five chlorides and bromides, the gap in r²SCAN with a U was up to 1.5 eV too narrow. We have tested no fluoride, whose gap may be several eV too narrow.", "r²SCAN+U can choose the wrong magnetic order, or give one to a crystal that really has none."], "caution": "The crystal's structure or ground state is in some doubt; see the notes after the results.", "structure": {"cell": {"a": 7.226, "b": 11.139, "c": 5.524, "beta": 127.89}, "sites": [["Cr", "4e", 0, 0.1029, 0.25], ["Sn", "4e", 0, 0.6322, 0.25], ["F", "8f", 0.157, 0.225, 0.1655], ["F", "8f", 0.2161, 0.0164, 0.7675]], "relaxed_in": "r²SCAN+U (U = 1 eV on Cr)", "starting_structure": "a calculated one from the Alexandria database"}, "values": {"filled_shells": {"Cr 3d": {"electrons_per_atom": 4.3, "centre_eV": -1.5, "lower_mark_eV": -6.2, "upper_mark_eV": -0.2}, "Sn 5s": {"electrons_per_atom": 1.9, "centre_eV": -5.09, "lower_mark_eV": -8.7, "upper_mark_eV": -2.1}, "Sn 5p": {"electrons_per_atom": 0.7, "centre_eV": -6.56, "lower_mark_eV": -7.3, "upper_mark_eV": -4.1}, "F 2p": {"electrons_per_atom": 5.6, "centre_eV": -5.91, "lower_mark_eV": -7.3, "upper_mark_eV": -4.5}}, "shares_within_0.3_eV_of_the_valence_band_top_percent": {"Cr 3d": 81, "F 2p": 11, "Sn 5s": 1, "Sn 5p": 1, "the rest": 5}, "shares_within_0.3_eV_of_the_conduction_band_bottom_percent": {"Sn 5p": 47, "Cr 3d": 35, "F 2p": 5, "Sn 5s": 1, "the rest": 13}, "shares_of_the_highest_filled_state_percent": {"Cr 3d": 78, "F 2p": 17, "Sn 5s": 1, "the rest": 3}, "shares_of_the_lowest_empty_state_percent": {"Sn 5p": 51, "Cr 3d": 32, "F 2p": 4, "the rest": 14}, "other_spins_edge_below_the_valence_band_top_eV": 1.88, "other_spins_edge_above_the_conduction_band_bottom_eV": 0.34, "top_and_bottom_have_opposite_spins": false}, "ground_state": {"method": "r²SCAN+U", "program": "our DFT code", "energy_above_hull_meV_per_atom": 159, "magnetic_order": "ferromagnetic"}, "notes_on_the_results": {"notes": ["The remaining notes are on the crystal's structure and ground state.", "Another structure of this formula, one from Alexandria in space group C2/c too but with its atoms arranged differently, lies 76 meV per atom below the crystal.", "The electrons with a U may settle in several states, and this is the lowest that a search found in this cell."]}, "run_times": {"this_property": ["Our DFT code, r²SCAN+U single point with density of states (12 atoms, 5×5×5 k-mesh, 12×12×12 k-mesh for the density of states, spin-polarised): 44 s on 16 vCPUs (AMD EPYC)."]}}